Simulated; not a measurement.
{"step": "CCN* → C2* + N*", "face": "NiSi₂(111)", "about": "Part of a survey of atoms and small clusters of C, B, Si and P, some with N or O, which a precursor or co-reactant might leave in the thermal atomic layer deposition of NiSi2 on itself. The slab was cut from the crystal at rev-vdW-DF2's lattice (a = 5.437 Å), and is 10.9 Å thick, with its lowest 50% of atoms held and Si outermost. In rev-vdW-DF2 it had the lowest surface energy of 18 endings of 9 low-index faces that aren't polar, each in its smallest cell, at chemical potentials midway between those of the film's equilibria with its two neighbouring solids. In rev-vdW-DF2's tests of this slab with Cl, CO and an adatom, a finer k-mesh than the energies' moved an energy of adsorption by up to 0.02 eV (2.5%), a wider cell (where the site was the same) by 0.009 eV (1.1%), and more held layers by 0.01 eV (1.2%), where the percentages are of those energies' mean size.", "method": "Plane-wave PAW DFT in our DFT code. rev-vdW-DF2 made the structures and vibrations, from starts that learned potentials proposed, and r²SCAN+rVV10, optB88-vdW and RPBE are single points on those structures. optB88-vdW is close kin to rev-vdW-DF2, so their agreement shows little, and RPBE has no dispersion, so it binds large fragments too weakly. A star marks what is adsorbed. Each fragment is alone in its cell on a clean face, where a film that grows is crowded and rough. Energies are electronic, with no zero-point energy unless they say so. The slab is Ni36Si72, with its lowest 54 atoms held, in a cell of 1.15 nm² by 25 Å, with a dipole correction. Its k-mesh is 2×2 shifted for structures and 3×3 shifted for energies, which are extrapolated from a Gaussian smearing of 0.2 eV. Each energy had a search for lower electronic states. rev-vdW-DF2's also tested for a magnet, and the other methods have spin only where it found one. Wavenumbers are with the slab held still, so by the reduced mass the stretch of a bond to one of its atoms is too low, by up to about half where that atom is much the lighter. Reactants and products are each at their lowest found, and apart, from runs that aren't among those timed here. Atoms count as bonded within 1.22 times the sum of their covalent radii plus 0.1 Å, and hollows of different stacking aren't told apart.", "search": "The learned potential PET-MAD began 18 scans and 40 guesses with the bonds half made, and refined the lowest, which it also tried at 24 other places. Another learned potential climbed from 32 copies of the lowest tops. DFT tried 2 of the lowest paths, and a lower one may exist. Moves between sites and conformers are taken to be faster than the step. One calculator jumped between all these structures, which is the likely cause of any warning on its trajectory's energy.", "known_errors": ["Against 15 barriers of small molecules on Ru, Rh, Ir and NiAl, derived from measurements (three are those of functionals that match molecular beams, one of them RPBE), the mean absolute error was 0.41 eV (46% of the mean size) in rev-vdW-DF2, 0.50 (55%) in r²SCAN+rVV10, 0.35 (39%) in optB88-vdW and 0.16 (18%) in RPBE. On average rev-vdW-DF2 put the 7 from the gas 0.56 eV (77%) too low, the 5 splittings on the surface 0.29 eV (31%) too low and the 3 recombinations 0.28 eV (22%) too high. In rev-vdW-DF2, 29 differences between them of over 0.2 eV (0.87 on average) were 58% off, and 86% had the right sign. So rev-vdW-DF2 missed our pass mark (0.2 eV and 25%, with differences under 50% off and 85% right in sign). RPBE met it. Trends between faces are barely tested. No measured case had a halogen, a precursor or a large ligand, or was on Mo or a silicide.", "No measured case had B, Si, P, a bare cluster or a C–C scission, and the error in an energy of formation grows with each atom.", "A random 162 steps were searched again on PET-MAD alone, about three times as hard and from another seed. In rev-vdW-DF2 its top was over 0.1 eV lower (about 14% of a typical barrier) in 24, and that much higher in 11. Only 10 of the lower ones were converged saddles that lead to the products, and those were at most 0.5 eV lower.", "As a test of the program alone, VASP made r²SCAN+rVV10 single points on the same structures for 1099 steps of smaller fragments without spin. Its barriers differed from our DFT code's by a mean 0.004 eV (0.6% of their mean size), and by at most 0.03."], "outcome": "The top is a saddle that was converged on DFT's forces, with a negative curvature along its mode. DFT relaxations from its two sides gave the structures before and after it. Those could stop at 0.05 eV/Å, so either may be a shelf and no true minimum.", "top_above_the_reactants_eV": {"rev-vdW-DF2": 2.09, "r²SCAN+rVV10": 2.31, "optB88-vdW": 1.99, "RPBE": 2.23, "range": "0.32 eV, 15% of their mean size (0.32 eV without RPBE)"}, "reaction_energy_eV": {"rev-vdW-DF2": 1.32, "r²SCAN+rVV10": 1.54, "optB88-vdW": 1.17, "RPBE": 1.42, "range": "0.37 eV, 27% of their mean size (0.37 eV without RPBE)", "signs": "agree"}, "rates": {"about": "By transition-state theory, at kT/h over the highest in free energy of the top and the two sides, with no tunnelling, diffusion or count of equivalent paths. Where two fragments meet, a constant is per site, and is to be multiplied by both coverages. The adsorbate's atoms vibrate harmonically on a rigid slab, with imaginary modes and those under 50 cm⁻¹ raised to that, which understates the entropy of what is loosely bound.", "°C": [200, 300, 400], "forward": {"rev-vdW-DF2_zero_point_change_to_the_top_eV": -0.06, "rev-vdW-DF2_prefactor_over_the_top_at_300_°C_per_s": "5.1e+12", "log10_rate_constant_per_s": {"rev-vdW-DF2": [-9.0, -5.2, -2.5], "r²SCAN+rVV10": [-11.4, -7.1, -4.2], "optB88-vdW": [-7.9, -4.3, -1.7], "RPBE": [-10.5, -6.4, -3.5], "range": [3.5, 2.8, 2.5], "range_without_RPBE": [3.5, 2.8, 2.5]}}, "backward": {"rev-vdW-DF2_zero_point_change_to_the_top_eV": -0.01, "rev-vdW-DF2_prefactor_over_the_top_at_300_°C_per_s": "4.6e+12", "log10_rate_constant_per_s": {"rev-vdW-DF2": [4.6, 6.0, 7.0], "r²SCAN+rVV10": [4.6, 6.0, 7.0], "optB88-vdW": [4.1, 5.6, 6.6], "RPBE": [4.1, 5.6, 6.7], "range": [0.5, 0.4, 0.4], "range_without_RPBE": [0.5, 0.4, 0.4]}}}, "in_rev-vdW-DF2": {"apart": {"CCN*": "C to 1 Ni and 2 Si; C to 1 Si; N to 1 Si", "C2*": "C to 1 Ni and 1 Si (×2)", "N*": "N to 1 Ni and 2 Si"}, "along_the_path": {"before": {"eV_against_the_top_on_the_structures_mesh": -0.83, "parting_C2–N3_Å": 1.4, "bonded": "C to 1 Ni and 1 Si (×2); N to 2 Si"}, "top": {"eV_against_the_top_on_the_structures_mesh": 0.0, "parting_C2–N3_Å": 2.06, "bonded": "C to 1 Ni and 1 Si (×2); N to 2 Si"}, "after": {"eV_against_the_top_on_the_structures_mesh": -0.8, "parting_C2–N3_Å": 3.42, "bonded": "C to 1 Ni and 1 Si (×2); N to 1 Ni and 2 Si"}}, "at_the_top": {"bonds_to_the_slab_Å": {"C1–Si(s)": [1.8], "C1–Ni(s)": [2.17], "C2–Si(s)": [1.88], "C2–Ni(s)": [2.16], "N3–Si(s)": [1.75, 1.76]}, "own_bonds_Å": {"C1–C2": 1.3}, "bader_charge_e": -3.32, "bader_charges_e": {"C1": -0.91, "C2": -0.67, "N3": -1.74}, "work_function_eV": {"clean": 4.74, "with_it": 5.08}, "d_band_centre_of_the_bonded_atoms_when_clean_eV": -2.67, "largest_move_of_a_slab_atom_Å": 1.34, "wavenumbers_cm-1": "370i 227 294 403 446 543 590 656 1591", "structure_Å": "C1 0.00 0.00 1.16; C2 0.82 1.01 1.19; N3 2.82 0.55 1.41; Ni(s) 0.79 0.28 -0.84; Si(s) -1.16 -0.85 0.08; Si(s) 0.82 2.54 0.12; Si(s) 2.82 -0.61 0.09; Si(s) 3.81 1.82 0.73"}}, "notes_on_the_results": {"doubts": ["The top moves an atom of the slab by 1.34 Å, so it doesn't simply lie on the face as that was cut."]}, "run_times": ["a search for a fragment's poses with the learned potential PET-MAD (111 atoms): 483 s on 16 vCPUs (AMD EPYC).", "a search for a step's saddles with the learned potential PET-MAD (111 atoms): 2,266 s on 16 vCPUs (Intel Xeon).", "rev-vdW-DF2 search for a saddle and its ends in our DFT code, with the learned potential PET-MAD choosing the steps (111 atoms): 1,269 s on 16 vCPUs (AMD EPYC).", "rev-vdW-DF2 relaxation of a slab in our DFT code (108 atoms): 33 s on 16 vCPUs (AMD EPYC).", "rev-vdW-DF2 single point on a slab in our DFT code, with a search for lower electronic states, 3 runs (108 to 111 atoms): 17 to 292 s each on 16 vCPUs (AMD EPYC).", "r²SCAN+rVV10 single point on a slab in our DFT code, with a search for lower electronic states, 2 runs (108 to 111 atoms): 141 to 474 s each on 16 vCPUs (AMD EPYC, Intel Xeon).", "optB88-vdW single point on a slab in our DFT code, with a search for lower electronic states, 2 runs (108 to 111 atoms): 29 to 79 s each on 16 vCPUs (AMD EPYC, Intel Xeon).", "RPBE single point on a slab in our DFT code, with a search for lower electronic states, 2 runs (108 to 111 atoms): 36 to 54 s each on 16 vCPUs (AMD EPYC, Intel Xeon).", "searches for saddles and their ends with a learned potential, and not DFT (111 atoms): 13 s on one shared H100.", "rev-vdW-DF2 force constants of an adsorbate by finite differences in our DFT code (111 atoms): 946 s on 16 vCPUs (Intel Xeon)."]}